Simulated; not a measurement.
{"formula": "Ba2Pd3Si5", "space_group": "Ibam", "property": "relaxed structure and formation energy", "method": {"name": "r²SCAN", "program": "dft", "known_error": "On alloys and other crystals with few anions or none in our tests, it missed measured formation enthalpies by 0.05 eV per atom and volumes by 1.5% on average. Its competing phases and elements may have used any of our builds. Put on one zero, their energies agreed within 0.13 meV per atom in nine of ten, but about one magnetic run in fifty ended in another state."}, "notes": ["A learned potential took the relaxation's first steps, and DFT finished it. No distortion of lower symmetry was looked for, except any that an order of spins or orbitals brings, so the crystal may be unstable against one.", "The hull is built from a list of measured and predicted phases of these elements, in the same method. Most of those were relaxed by a learned potential and then loosely by DFT, which in a few left the potential's cell as it was.", "In our tests the cohesive energies of 22 transition metals missed by 0.4 eV per atom on average, and a compound carries its elements' errors in proportion.", "The states at the Fermi level are averaged over about 0.1 eV.", "A label such as Pd1 counts that element's sites, in the structure's order.", "The formation energy is relative to bcc Ba, fcc Pd (ferromagnetic in r²SCAN, unlike the real metal; the moments lower that metal by about 10 meV per Pd atom) and diamond Si.", "Our list of phases has no other structure of this formula, so none was compared."], "structure": {"cell": {"a": 10.553, "b": 12.402, "c": 6.073}, "sites": [["Ba", "8j", 0.2408, 0.3739, 0], ["Pd", "4a", 0, 0, 0.25], ["Pd", "8j", 0.1076, 0.6319, 0], ["Si", "4b", 0.5, 0, 0.25], ["Si", "8g", 0, 0.2383, 0.25], ["Si", "8j", 0.126, 0.1215, 0]], "relaxed_in": "r²SCAN", "before_relaxation": {"source": "a calculated one from the Alexandria database", "space_group": "Ibam", "cell": {"a": 10.511, "b": 12.495, "c": 6.118}, "sites": [["Ba", "8j", 0.2412, 0.3735, 0], ["Pd", "4a", 0, 0, 0.25], ["Pd", "8j", 0.109, 0.6318, 0], ["Si", "4b", 0.5, 0, 0.25], ["Si", "8g", 0, 0.2378, 0.25], ["Si", "8j", 0.1289, 0.1213, 0]]}}, "values": {"formation_energy_eV_per_atom": -0.587, "energy_above_hull_meV_per_atom": 61, "cohesive_energy_eV_per_atom": 4.56, "band_gap_eV": 0.0, "states_at_fermi_level_per_eV_per_atom": 0.4, "unenhanced_sommerfeld_coefficient_mJ_per_K2_per_mol_of_atoms": 0.95, "density_g_per_cm3": 6.14, "volume_Å3_per_atom": 19.87, "magnetic_order": "none", "dimensions_of_bonding": 3, "is_polar": false, "nearest_neighbours_Å": {"Si–Si": 2.48, "Pd–Si": 2.49, "Ba–Si": 3.35}, "neighbours": {"Ba": "10 Si at 3.35 to 3.42 Å and 6 Pd at 3.35 to 3.50 Å [1 more Si at 4.07 Å]", "Pd1": "6 Si (4 at 2.52 and 2 at 2.96 Å), 2 Pd at 3.04 Å and 4 Ba at 3.50 Å", "Pd2": "5 Si (2 at 2.49, 2 at 2.50 and 1 at 2.81 Å) and 4 Ba (2 at 3.35, 1 at 3.40 and 1 at 3.49 Å)", "Si1": "4 Pd at 2.50 Å, 4 Si (2 at 3.04 and 2 at 3.25 Å) and 4 Ba at 3.35 Å", "Si2": "2 Si at 2.48 Å, 3 Pd (2 at 2.49 and 1 at 2.96 Å) and 4 Ba (2 at 3.40 and 2 at 3.42 Å) [3 more Si at 3.04 to 3.25 Å]", "Si3": "2 Si at 2.48 Å, 3 Pd (2 at 2.52 and 1 at 2.81 Å) and 4 Ba (2 at 3.35, 1 at 3.36 and 1 at 3.38 Å)"}, "lowest_mixture_of_other_formulas": [{"formula": "BaPd2Si2", "space_group": "C2/c", "share_of_atoms": 0.712, "formation_energy_eV_per_atom": -0.771, "structure_is_by_analogy": true}, {"formula": "Ba4Pd2Si21", "space_group": "Ama2", "share_of_atoms": 0.208, "formation_energy_eV_per_atom": -0.301, "structure_is_by_analogy": true}, {"formula": "BaSi2", "space_group": "Pnma", "share_of_atoms": 0.081, "formation_energy_eV_per_atom": -0.456, "structure_is_from": "the Materials Project"}], "energy_above_that_mixture_meV_per_atom": 61}, "notes_on_the_results": {"notes": ["No lower state came from starting with parallel spins."]}, "run_times": {"relaxation_and_ground_state": ["The learned potential PET-MAD, first guess at the structure, which DFT may not use (20 atoms): 15 s on 4 vCPUs (AMD EPYC).", "r²SCAN single point, 3 runs (20 atoms): from 16 s (32 k-points, spin-polarised) to 22 s (96 k-points, spin-polarised, light settings) on 4 vCPUs, summing to 54 s.", "r²SCAN single point, 2 runs (20 atoms): 10 s (256 k-points) and 11 s (96 k-points, spin-polarised, light settings) on 16 vCPUs (AMD EPYC).", "r²SCAN relaxation (20 atoms, 96 k-points, 7 steps): 35 s on 4 vCPUs (AMD EPYC 9R45).", "r²SCAN single point with band energies (20 atoms, 144 k-points, bands at 117 k-points): 67 s on 4 vCPUs (AMD EPYC 9R14).", "Together these used 17 vCPU-minutes."]}}